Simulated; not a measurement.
{"formula": "Sr2Au3ZnGe4", "space_group": "P-4m2", "property": "plasma frequency and Fermi velocity", "method": {"name": "r²SCAN", "program": "The DFT code and BoltzTraP2 26.3.1", "known_error": "In our tests on 28 metals, its plasma frequencies missed the measured ones by 13% in the median and were mostly too high, most of all in the magnets Fe and FeSn, at 1.7 and 2.6 times the measured."}, "notes": ["BoltzTraP2 interpolated the bands from 637 irreducible k-points. The sums over the Fermi surface are at 300 K, without spin–orbit coupling. The plasma frequency is Drude's, unscreened. All electrons are taken to have one mean free path λ, which isn't calculated. Correlations that make electrons heavier are left out."], "values": {"plasma_frequency_eV": 4.59, "rms_fermi_velocity_1e5_m_per_s": 7.15, "resistivity_times_mean_free_path_1e-16_ohm_m2": 17.9, "lowest_plasma_frequency_eV": 3.35, "highest_plasma_frequency_eV": 5.09, "resistivity_times_mean_free_path_along_best_axis_1e-16_ohm_m2": 14.5, "resistivity_times_mean_free_path_along_worst_axis_1e-16_ohm_m2": 34.5}, "structure": {"cell": {"a": 4.411, "c": 10.875}, "sites": [["Sr", "2g", 0, 0.5, 0.2473], ["Au", "1a", 0, 0, 0], ["Au", "2g", 0, 0.5, 0.6335], ["Zn", "1b", 0.5, 0.5, 0], ["Ge", "1c", 0.5, 0.5, 0.5], ["Ge", "1d", 0, 0, 0.5], ["Ge", "2g", 0, 0.5, 0.8677]], "relaxed_in": "r²SCAN", "starting_structure": "a calculated one from the Alexandria database"}, "ground_state": {"method": "r²SCAN", "program": "dft", "energy_above_hull_meV_per_atom": 13, "magnetic_order": "none"}, "notes_on_the_results": {"notes": ["The plasma frequency is 5.09 eV in the ab plane and 3.35 along c, with a root mean square of 4.59. On their own k-mesh, these sums have 0.33 states per eV and atom at the Fermi level.", "The resistivity times λ is 14.5 × 10⁻¹⁶ Ω m² in the ab plane and 34.5 along c, with a harmonic mean of 17.9."]}, "run_times": {"this_property": ["r²SCAN single point with band energies (10 atoms, 200 k-points, bands at 50 k-points): 29 s on 4 vCPUs (AMD EPYC).", "r²SCAN single point with band energies, 6 runs (10 atoms, 200 k-points): from 15 s (bands at 105 k-points) to 95 s (bands at 637 k-points) on 16 vCPUs, summing to 4.4 min.", "BoltzTraP2, band interpolation and Boltzmann transport, 4 runs (10 atoms, 5 bands): from 8 s (50 irreducible k-points) to 15 s (637 irreducible k-points) on 4 vCPUs (AMD EPYC), summing to 45 s.", "Together these used 75 vCPU-minutes."]}}